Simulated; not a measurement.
{"formula": "LiTa3O8", "space_group": "C2/c", "property": "Seebeck coefficient against doping and temperature", "of": {"carriers": "electrons"}, "method": {"name": "Boltzmann equation at a constant relaxation time, on r²SCAN's bands with spin–orbit coupling", "program": "The DFT code and BoltzTraP2 26.3.1", "known_error": "In our only tests with gaps over 1 eV in r²SCAN, on three oxides and TiCoSb, whose gaps reach 2.2 eV, it fell short of all 14 measured coefficients, typically by a third."}, "notes": ["BoltzTraP2 interpolated the bands from 165 k-points that symmetry leaves distinct, and misses further points near the edges by about 2 meV.", "Each mass is that of one parabolic band with as many electrons and the same conductivity or Seebeck coefficient.", "The values without an axis are for grains of all orientations side by side. In so low a symmetry the axes are the conductivity's principal ones, which are found anew at each doping and temperature.", "While one sign of carrier conducts, the coefficient depends on how the relaxation time changes with energy, and not on its length. The second set of values has scattering in proportion to the density of states, which in doped crystals missed measurements by more, nearly always falling short, and sometimes had the wrong sign.", "The highest power factor is sought among the dopings of 10¹⁷ to 10²¹ per cm³ that give the coefficient the carriers' own sign, and leave the Fermi level within 0.5 eV of the gap.", "Doping only moves the Fermi level in the static crystal's bands, which is crude at 10²¹ per cm³. Phonon drag and polarons are left out, and whether the crystal can be so doped or so heated isn't calculated.", "The remaining notes are on the crystal's structure and ground state.", "In a wide-gap oxide of Ti, V, Nb, Ta, Mo or W, the gap in r²SCAN is typically 0 to 15% below the measured edge of absorption, by our tests."], "caution": "The crystal's structure or ground state is in some doubt; see the notes after the results.", "structure": {"cell": {"a": 9.429, "b": 11.564, "c": 5.044, "beta": 90.94}, "sites": [["Li", "4e", 0, 0.1572, 0.25], ["Ta", "4e", 0, 0.6692, 0.25], ["Ta", "8f", 0.2406, 0.0868, 0.7463], ["O", "8f", 0.1167, 0.197, 0.6048], ["O", "8f", 0.1165, 0.3219, 0.0754], ["O", "8f", 0.1325, 0.4366, 0.5818], ["O", "8f", 0.1461, 0.0491, 0.064]], "relaxed_in": "r²SCAN", "starting_structure": "a calculated one from the Materials Project"}, "values": {"net_doping_per_cm3": [1e+18, 1e+19, 1e+20, 1e+21], "seebeck_coefficient_microvolt_per_K": {"300 K": [-603, -405, -214, -62], "600 K": [-685, -487, -291, -109], "900 K": [-728, -530, -332, -142]}, "seebeck_coefficient_with_scattering_by_density_of_states_microvolt_per_K": {"300 K": [-550, -353, -168, -29], "600 K": [-634, -436, -240, -62], "900 K": [-679, -480, -283, -93]}, "seebeck_coefficient_by_axis_microvolt_per_K": {"best conducting": {"300 K": [-603, -406, -215, -64], "600 K": [-686, -488, -291, -108], "900 K": [-728, -529, -332, -140]}, "second": {"300 K": [-602, -405, -214, -66], "600 K": [-687, -489, -293, -112], "900 K": [-730, -532, -334, -142]}, "third": {"300 K": [-602, -404, -213, -50], "600 K": [-680, -482, -286, -107], "900 K": [-728, -530, -332, -146]}}, "conductivity_over_relaxation_time_1e18_per_ohm_m_s": {"300 K": [0.02, 0.2, 2.0, 17], "600 K": [0.017, 0.17, 1.7, 14], "900 K": [0.014, 0.14, 1.4, 12]}, "conductivity_over_relaxation_time_by_axis_1e18_per_ohm_m_s": {"best conducting": {"300 K": [0.03, 0.3, 3.0, 26], "600 K": [0.027, 0.27, 2.7, 23], "900 K": [0.022, 0.22, 2.2, 18]}, "second": {"300 K": [0.016, 0.16, 1.6, 14], "600 K": [0.014, 0.14, 1.4, 12], "900 K": [0.012, 0.12, 1.2, 10]}, "third": {"300 K": [0.013, 0.13, 1.2, 9.9], "600 K": [0.011, 0.11, 1.1, 8.5], "900 K": [0.0086, 0.086, 0.85, 7.1]}}, "fermi_level_above_the_conduction_band_bottom_eV": {"300 K": [-0.12, -0.06, 0.01, 0.14], "600 K": [-0.29, -0.17, -0.05, 0.12], "900 K": [-0.49, -0.31, -0.13, 0.08]}, "conductivity_mass_in_electron_masses": {"300 K": [1.4, 1.4, 1.4, 1.7], "600 K": [1.6, 1.6, 1.6, 1.9], "900 K": [2.0, 2.0, 2.0, 2.4]}, "seebeck_mass_in_electron_masses": {"300 K": [2.3, 2.3, 2.3, 2.1], "600 K": [2.2, 2.2, 2.2, 2.0], "900 K": [2.1, 2.1, 2.0, 1.9]}, "highest_power_factor_over_relaxation_time_1e10_W_per_m_K2_s": {"300 K": 10, "600 K": 21, "900 K": 25}, "doping_at_that_power_factor_per_cm3": {"300 K": 3e+20, "600 K": 4e+20, "900 K": 6e+20}, "seebeck_coefficient_at_that_power_factor_microvolt_per_K": {"300 K": -145, "600 K": -169, "900 K": -182}, "gap_of_these_bands_eV": 3.9}, "ground_state": {"method": "r²SCAN", "program": "dft", "energy_above_hull_meV_per_atom": 0, "magnetic_order": "none"}, "notes_on_the_results": {"notes": ["The bands have a gap of 3.90 eV, against a gap of 3.93 eV without spin–orbit coupling.", "Within 0.3 eV of their bottom, the conduction bands have minima at a point near k = (0.06, 0.02, −0.29) (2 valleys) and at Γ (one valley, 0.22 eV higher). Here k is in the reciprocal axes of the conventional cell. Valleys with a barrier of under 15 meV between them count as one.", "The remaining notes are on the crystal's structure and ground state.", "Learned potentials relaxed some other structures of this formula and put them higher, and DFT didn't calculate them, so one may still be lower."]}, "run_times": {"this_property": ["r²SCAN+SOC single point with band energies, 3 runs (24 atoms, 36 k-points): from 61 s (bands at 12 k-points) to 6.9 min (bands at 141 k-points) on 16 vCPUs, summing to 9.8 min.", "BoltzTraP2, band interpolation and Boltzmann transport (24 atoms, 21 bands, 165 irreducible k-points): 6 s on 4 vCPUs (Intel Xeon).", "BoltzTraP2, band interpolation and search for valleys (24 atoms, 21 bands, 165 irreducible k-points): 2 s on 4 vCPUs (Intel Xeon).", "Together these used 2.6 vCPU-hours."]}}